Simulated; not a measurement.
{"material": "amorphous Ge₃₃As₂₅Te₄₂", "family": "selector and phase-change alloys", "design": {"base": "Te", "second": "As", "second_percent": 25, "third": "Ge", "third_percent": 33, "fourth": null, "fourth_percent": 0}, "nominal_atomic_percent": {"As": 25.0, "Ge": 33.0, "Te": 42.0}, "method": "One cell of this glass, which learned potentials quenched from the melt and DFT then relaxed. One cell's values scatter about the glass's. The melts were cooled under a load, which was chosen to bring six trial glasses near their measured densities. So fast a quench leaves more disorder than a real glass has, and the composition may really crystallise or unmix. VASP then calculated the cells in r²SCAN+rVV10 at one k-point, without spin. A cell counts as relaxed if no force is over 0.15 eV/Å. A learned potential proposes how the ions follow a strain or a field, and directions in which it slides are pinned. That can leave one cell's modulus a fifth too high. The moduli are Voigt's averages, an upper bound. Neighbours are counted within 0.4 Å of the sum of their covalent radii but not across four-membered rings, and their means are over the atoms. The mean bond length averages each kind of bond's median. The formation energy is from the elements' crystals and molecules, whose runs had their own cutoff and k-meshes, with no correction. The electrons' responses are plain r²SCAN's. The spectrum is of independent electrons on a finer mesh, with the empty bands raised by HSE06's shift. Tauc's line is fitted where α is 100,000 to 400,000 per cm. The index is at 1550 nm, from that spectrum alone. The index leaves out the defects' absorption, below the Tauc gap or under 0.25 eV in r²SCAN. A nearly gapless cell's index can be a fifth from the others'.", "check_against_measurements": {"summary": "Against measurements on chalcogenide films and glasses, this method's mean error, and its root-mean-square error in a change, were: density 3% low and 4% (32 cases, and 1 with no value); Young's modulus 14% low and 20% (32 cases); index 7% high and 11% (18 cases); dielectric constant κ 4% high and 24% (8 cases, and 2 with no value); Tauc gap 22% low and 29% (27 cases). Over amorphous materials of all sorts, they were 1% high and 2% for 50 bond lengths, and 1% high and 13% for 53 coordination numbers. Between like materials the Tauc gap did no better than predicting no change. There were too few cases to judge dielectric constant κ. No formation energy or thermal conductivity was compared.", "properties": {"density": {"bar": "met", "least_change_taken_as_resolved": "10%"}, "Young's modulus": {"bar": "missed, with an error in a change of 20%, against a bar of 13% and 44% for predicting no change", "least_change_taken_as_resolved": "22%"}, "refractive index": {"bar": "missed, with an error in a change of 11%, against a bar of 3.5% and 22% for predicting no change", "least_change_taken_as_resolved": "13%"}, "mean bond length": {"bar": "missed, with an error in a change of 2.7% among films, against a bar of 2% and 22% for predicting no change", "least_change_taken_as_resolved": "4%"}, "mean coordination number": {"bar": "missed, with an error in a change of 13% (15% among films), against a bar of 10% and 69% for predicting no change", "least_change_taken_as_resolved": "17%"}}, "failed": {"Tauc gap, between like materials": "an error in a change of 29%, against a bar of 9% and 24% for predicting no change"}}, "atoms_in_the_cell": {"As": 26, "Ge": 34, "Te": 43}, "density_g_per_cm3": 5.374, "youngs_modulus_gpa": 31.787, "mean_coordination": 2.913, "mean_bond_length_angstrom": 2.604, "formation_energy_ev_per_atom": 0.065, "static_dielectric_constant": 26.375, "refractive_index": 4.661, "tauc_gap_ev": 0.358, "bulk_modulus_gpa": 22.736, "shear_modulus_gpa": 12.544, "electronic_dielectric_constant": 17.128, "hse06_gap_between_levels_at_gamma_ev": 0.712, "failures": [], "structure_from_the_learned_potential": {"cubic_cell_side_angstrom": 14.512, "positions_angstrom": {"As": [[1.191, 11.24, 4.886], [1.397, 9.975, 13.879], [6.791, 10.876, 10.69], [4.612, 2.977, 4.89], [2.976, 2.268, 8.693], [14.346, 2.697, 6.198], [14.074, 9.352, 4.5], [11.007, 4.591, 11.747], [3.128, 10.519, 9.907], [12.506, 9.961, 6.417], [2.159, 6.066, 3.891], [4.029, 11.52, 13.574], [2.765, 0.527, 12.0], [5.315, 9.518, 9.215], [6.503, 0.976, 10.9], [6.096, 10.801, 0.173], [5.842, 7.215, 12.684], [7.132, 0.958, 4.188], [8.564, 4.156, 11.695], [1.506, 3.944, 7.556], [3.746, 6.077, 9.474], [4.414, 14.203, 10.365], [8.66, 1.289, 6.139], [7.404, 3.43, 0.832], [8.189, 13.841, 9.93], [8.856, 2.468, 13.603]], "Ge": [[4.685, 11.936, 11.287], [13.463, 9.488, 13.781], [8.977, 8.027, 4.44], [11.209, 6.082, 9.6], [3.538, 13.871, 14.022], [7.156, 0.647, 13.255], [10.536, 5.237, 2.152], [4.932, 8.732, 1.144], [11.398, 2.823, 10.133], [4.619, 3.836, 9.71], [3.34, 5.653, 13.409], [8.936, 11.842, 6.775], [9.136, 8.741, 7.998], [1.087, 0.763, 5.284], [8.157, 6.272, 12.976], [7.78, 13.954, 7.478], [5.721, 7.309, 10.226], [12.187, 1.672, 3.878], [14.08, 8.812, 10.311], [10.718, 8.527, 0.84], [6.884, 9.481, 12.711], [14.065, 1.051, 8.065], [2.028, 8.44, 7.653], [2.098, 3.147, 1.101], [8.446, 5.651, 0.834], [13.909, 5.809, 0.843], [13.745, 0.177, 12.14], [8.593, 2.236, 2.677], [3.015, 4.668, 5.739], [4.822, 1.892, 7.084], [9.292, 12.672, 1.901], [6.884, 7.279, 1.792], [10.401, 0.506, 10.068], [10.808, 0.259, 5.504]], "Te": [[4.874, 3.414, 12.221], [4.145, 5.006, 1.417], [11.255, 3.957, 7.85], [1.49, 13.59, 1.1], [2.563, 10.991, 2.666], [4.425, 6.521, 6.976], [1.089, 13.048, 11.348], [11.85, 14.024, 7.992], [1.991, 8.746, 11.589], [6.733, 3.263, 8.233], [3.188, 10.51, 6.417], [9.372, 8.616, 12.561], [8.307, 12.854, 13.674], [12.147, 10.816, 1.058], [10.617, 12.227, 4.806], [2.402, 7.834, 0.633], [1.453, 13.85, 7.487], [5.262, 13.813, 6.873], [14.483, 10.307, 8.212], [10.537, 0.656, 1.839], [4.57, 9.158, 3.695], [9.637, 4.009, 4.268], [0.875, 4.412, 13.445], [12.12, 3.757, 0.739], [12.514, 7.127, 13.315], [12.687, 10.591, 11.55], [10.161, 10.968, 8.949], [11.22, 7.659, 6.768], [11.266, 13.854, 12.246], [0.457, 7.209, 5.75], [6.515, 6.619, 4.269], [7.479, 9.736, 6.153], [5.257, 0.97, 0.561], [8.39, 9.496, 2.196], [8.018, 6.609, 9.089], [7.044, 13.034, 3.337], [14.051, 2.297, 10.464], [3.166, 1.132, 3.732], [14.257, 1.006, 0.065], [11.876, 7.22, 3.044], [13.849, 14.028, 3.84], [13.934, 6.323, 9.688], [0.464, 4.197, 3.162]]}}, "structure_relaxed_by_dft": {"cubic_cell_side_angstrom": 14.519, "positions_angstrom": {"As": [[1.359, 11.36, 4.915], [1.359, 10.01, 13.914], [6.822, 10.889, 10.713], [4.601, 2.994, 4.877], [2.861, 2.341, 8.649], [14.341, 2.831, 5.905], [14.143, 9.526, 4.566], [11.04, 4.542, 11.746], [3.19, 10.441, 9.933], [12.578, 10.134, 6.519], [2.12, 6.187, 3.906], [4.032, 11.507, 13.647], [2.761, 0.485, 12.017], [5.403, 9.51, 9.233], [6.42, 0.965, 10.905], [6.117, 10.771, 0.177], [5.905, 7.191, 12.675], [7.105, 0.993, 4.219], [8.59, 4.155, 11.701], [1.451, 4.004, 7.449], [3.726, 6.174, 9.47], [4.378, 14.134, 10.372], [8.65, 1.244, 6.166], [7.461, 3.481, 0.852], [8.136, 13.841, 9.916], [8.876, 2.472, 13.626]], "Ge": [[4.699, 11.899, 11.344], [13.427, 9.512, 13.858], [9.016, 7.87, 4.457], [11.279, 6.127, 9.664], [3.571, 13.901, 14.072], [7.117, 0.679, 13.284], [10.635, 5.198, 2.212], [4.852, 8.685, 1.116], [11.418, 2.838, 10.086], [4.524, 3.886, 9.704], [3.316, 5.654, 13.324], [8.821, 11.813, 6.798], [9.227, 8.696, 7.993], [1.05, 0.785, 5.163], [8.243, 6.282, 12.987], [7.658, 13.944, 7.477], [5.808, 7.283, 10.207], [12.194, 1.518, 3.866], [14.132, 8.819, 10.352], [10.623, 8.406, 0.905], [6.93, 9.462, 12.721], [13.959, 1.191, 7.939], [2.1, 8.527, 7.754], [2.032, 3.122, 1.197], [8.541, 5.701, 0.865], [14.004, 5.744, 0.691], [13.731, 0.158, 12.141], [8.623, 2.262, 2.716], [3.024, 4.716, 5.693], [4.727, 1.898, 7.071], [9.282, 12.66, 1.899], [6.866, 7.266, 1.806], [10.311, 0.562, 10.006], [10.746, 0.172, 5.47]], "Te": [[4.844, 3.41, 12.21], [4.043, 4.998, 1.377], [11.405, 4.059, 7.822], [1.49, 13.571, 1.129], [2.749, 11.027, 2.693], [4.47, 6.541, 6.988], [1.081, 13.01, 11.397], [11.8, 14.041, 7.97], [2.001, 8.728, 11.675], [6.631, 3.25, 8.236], [3.316, 10.513, 6.427], [9.44, 8.64, 12.561], [8.25, 12.872, 13.739], [11.934, 10.784, 1.059], [10.51, 12.132, 4.819], [2.278, 7.816, 0.637], [1.422, 14.017, 7.44], [5.132, 13.812, 6.83], [0.075, 10.408, 8.295], [10.526, 0.623, 1.788], [4.56, 9.08, 3.707], [9.772, 3.949, 4.342], [0.899, 4.321, 13.354], [12.171, 3.736, 0.704], [12.584, 7.123, 13.313], [12.675, 10.562, 11.582], [10.128, 10.961, 8.966], [11.365, 7.774, 6.718], [11.232, 13.916, 12.181], [0.512, 7.354, 5.796], [6.549, 6.443, 4.243], [7.488, 9.608, 6.173], [5.239, 1.072, 0.604], [8.381, 9.457, 2.3], [8.168, 6.552, 9.139], [7.031, 13.072, 3.371], [14.055, 2.269, 10.468], [3.151, 1.176, 3.609], [14.217, 0.93, 0.095], [11.969, 7.198, 3.08], [13.82, 13.842, 3.863], [14.037, 6.357, 9.6], [0.376, 4.303, 3.251]]}}, "run_times": ["melt and quench on a learned NEP in LAMMPS, and an anneal on PET-MAD-S 1.6, 6 runs (97 to 103 atoms): 1,093 to 1,542 s each on 4 vCPUs (AMD EPYC).", "r²SCAN+rVV10 relaxation in VASP, 6 runs (97 to 103 atoms): 442 to 1,950 s each on 16 vCPUs (AMD EPYC, Intel Xeon).", "r²SCAN response to a field in VASP, 4 runs (97 to 103 atoms): 1,663 to 4,303 s each on 16 vCPUs (AMD EPYC, Intel Xeon).", "r²SCAN+rVV10 force constants in VASP, 4 runs (97 to 103 atoms): 444 to 889 s each on 16 vCPUs (AMD EPYC).", "r²SCAN+rVV10 elastic constants in VASP, 6 runs (97 to 103 atoms): 883 to 1,340 s each on 16 vCPUs (AMD EPYC).", "HSE06 levels in VASP, 4 runs (97 to 103 atoms): 172 to 274 s each on 16 vCPUs (AMD EPYC, Intel Xeon).", "r²SCAN optical spectrum in VASP, 4 runs (97 to 103 atoms): 497 to 1,051 s each on 16 vCPUs (AMD EPYC)."]}